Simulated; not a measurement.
{"material": "amorphous Si₅₀La₄₀B₁₀ oxide", "nominal_atomic_percent": {"B": 3.64, "La": 14.55, "O": 63.64, "Si": 18.18}, "how_its_cells_were_made": "The learned potential PET-MAD-S 1.6 cooled 6 melts of about 99 atoms (starting temperature 4000 to 4400 K) at 110 to 120 K/ps, with its pressure corrected to DFT's, to 45% of their starting temperature, and then to 300 K in a few ps. VASP, in r²SCAN+rVV10 without spin, then relaxed each glass's atoms and volume at 0 K. Springs kept the hot anions from pairing. So fast a quench leaves more disorder than a real glass has, and the composition may really crystallise or unmix.", "cell": "Number 4 of 6. One cell's values scatter about the glass's.", "atoms_in_the_cell": {"B": 3, "La": 15, "O": 63, "Si": 18}, "structure": {"method": "A learned potential's quench, last relaxed in r²SCAN+rVV10 by our DFT code.", "cubic_cell_side_angstrom": 11.217, "positions_angstrom": {"B": [[7.88, 9.3, 0.93], [5.34, 2.56, 8.38], [7.91, 6.23, 3.68]], "La": [[4.3, 3.77, 4.26], [9.94, 0.46, 2.21], [0.38, 10.29, 5.59], [2.99, 0.87, 7.83], [5.8, 0.16, 3.01], [0.98, 2.51, 10.81], [8.22, 7.11, 9.96], [9.12, 0.63, 9.11], [4.15, 8.41, 7.47], [3.37, 9.76, 0.31], [2.74, 5.91, 1.38], [8.9, 3.63, 4.23], [6.82, 5.38, 6.92], [2.9, 4.78, 8.44], [10.62, 7.81, 2.69]], "O": [[10.67, 2.95, 2.91], [1.25, 4.91, 10.36], [2.7, 5.58, 3.91], [10.95, 7.01, 9.64], [2.72, 3.45, 6.3], [9.62, 0.71, 4.75], [8.95, 8.49, 0.72], [7.31, 4.39, 1.97], [10.47, 3.89, 8.48], [2.18, 8.26, 2.25], [2.67, 9.98, 7.35], [8.74, 10.05, 6.48], [4.08, 5.21, 10.5], [3.87, 7.96, 4.37], [1.35, 1.18, 6.15], [6.62, 2.53, 0.24], [2.19, 9.97, 4.38], [7.89, 1.92, 2.56], [2.37, 7.21, 8.92], [9.25, 6.03, 3.58], [8.01, 4.79, 9.08], [1.87, 2.69, 4.03], [4.91, 5.41, 2.33], [9.4, 2.59, 10.34], [5.41, 2.52, 2.56], [4.88, 2.03, 9.6], [0.25, 5.73, 6.98], [7.6, 9.61, 8.78], [9.82, 5.12, 10.82], [0.01, 3.42, 5.87], [6.53, 3.16, 5.51], [4.88, 9.87, 9.42], [7.0, 0.5, 5.32], [0.4, 6.55, 0.97], [4.49, 5.88, 5.92], [11.2, 7.75, 5.03], [5.23, 3.83, 8.04], [10.69, 9.93, 3.28], [1.02, 1.27, 1.81], [5.66, 1.53, 7.48], [1.03, 9.16, 10.07], [6.41, 6.2, 0.23], [2.06, 0.25, 10.19], [6.83, 0.35, 10.12], [8.64, 1.44, 7.1], [0.04, 11.07, 8.41], [9.05, 4.63, 6.38], [4.19, 7.63, 0.09], [4.15, 9.88, 2.57], [8.28, 7.49, 7.55], [0.38, 8.28, 7.51], [7.23, 6.89, 2.63], [6.25, 8.94, 6.56], [6.81, 9.11, 11.16], [4.65, 1.38, 5.03], [2.15, 2.74, 8.97], [10.72, 0.06, 10.91], [1.77, 3.72, 1.62], [2.27, 7.03, 6.17], [7.73, 10.29, 1.83], [5.7, 6.93, 9.08], [7.17, 5.57, 4.6], [4.88, 0.46, 0.62]], "Si": [[10.51, 4.42, 6.95], [8.56, 0.39, 5.88], [3.02, 9.03, 3.42], [0.64, 7.15, 6.32], [5.04, 6.49, 10.5], [1.47, 2.68, 5.63], [6.8, 2.85, 1.82], [5.71, 1.37, 10.82], [3.34, 6.56, 5.0], [1.03, 2.67, 2.62], [0.96, 7.92, 9.0], [6.4, 10.0, 9.86], [7.69, 8.95, 7.2], [5.98, 1.69, 5.87], [0.64, 10.74, 9.87], [0.06, 5.87, 10.79], [9.3, 4.04, 9.65], [6.38, 5.77, 1.82]]}}, "density": {"method": "The volume that VASP's r²SCAN+rVV10 gave after the learned potential's quench.", "known_error": "It was 4% from the measured density (root mean square) in 45 oxide glasses and dense films.", "g_per_cm3": 4.27}, "thermal_conductivity": {"method": "Calculated by the harmonic theory of Allen and Feldman, in r²SCAN+rVV10 without spin, by our plane-wave PAW DFT code. That relaxed the cell's atoms again at its volume, to 0.003 eV/Å, and found its force constants by perturbation theory, at 500 eV and Γ. They were interpolated to 4×4×4 wavevectors, with the long-ranged forces of the Born charges. A mode's diffusivity sums its couplings to the others by the heat flux, and we gave that sum's delta function a Gaussian's standard deviation of 1.2 meV, which is four spacings of the lower half of the modes. The modes have Bose–Einstein statistics, and the structure is frozen at every temperature. Anharmonicity, the long free paths of sound waves, any electrons' heat and a film's interfaces are left out.", "known_error": "It usually reads low, and it failed its check on films. For about 55 bulk oxide glasses at room temperature, it gave a median 0.8 of the measured value, and 0.65 to 1.1 for eight in ten. About a quarter of those were measured as diffusivities, which we multiplied by our own heat capacities. For 19 oxide and nitride films the median was 0.8 too, but that range was 0.5 to 1.6, and it predicted the changes between one laboratory's films no better than assuming none. In–Zn and In–Ga–Zn oxides read 0.45 to 0.75, and no oxide of Hf or Zr could be checked. Other temperatures are nearly unchecked, and the cold values can be much lower still, as Si₃N₄'s was at 100 K.", "at_300_k_w_per_m_k": 0.565, "along_x_y_and_z_at_300_k_w_per_m_k": [0.479, 0.613, 0.604], "by_temperature_w_per_m_k": {"100 K": 0.331, "150 K": 0.427, "200 K": 0.489, "250 K": 0.533, "300 K": 0.565, "400 K": 0.609, "500 K": 0.636, "600 K": 0.654}}, "dielectric_response": {"method": "Perturbation theory in r²SCAN+rVV10 by our DFT code, on a shifted 2×2×2 mesh, with the ions' part from the harmonic modes at Γ. One soft mode can dominate that part in a cell.", "known_error": "These weren't themselves checked against measurements. In 356 oxide cells both constants were a median 2% above those of a method in VASP, whose static constant erred by about 25% against measured oxides. That one was 1.6 to 1.8 times too high for five of nine films with much La or Zr, and only 0.4 to 0.6 of the four highest measured constants, those of Nb₂O₅, SrTa₂O₆, LaLuO₃ and a bismuth borate.", "electronic_dielectric_constant": 3.08, "static_dielectric_constant": 11.5, "mean_born_charges_e": {"B": 2.12, "La": 4.0, "O": -1.96, "Si": 3.17}}, "run_times": ["r²SCAN+rVV10 relaxation, perturbation theory with a field and Allen–Feldman sums in our DFT code (99 atoms): 503 s on 16 vCPUs (AMD EPYC)."]}